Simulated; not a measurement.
{"formula": "CaLaFeSnO6", "space_group": "Pc", "property": "Mössbauer parameters", "of": {"nucleus": "119Sn"}, "method": {"name": "r²SCAN", "program": "dft", "known_error": "In our tests its isomer shifts missed 27 measured ones by 0.12 mm/s on average, and its splittings were typically a quarter off, and too large for tin(II)."}, "notes": ["Those differ slightly, which adds to the error of any difference between the runs, and can by itself fail a check.", "The parameters are for atoms at rest. Velocities are for the γ ray of 23.87 keV. They are calculated without the U, on the structure and in the magnetic order that r²SCAN+U gave. The splitting has the sign of eQVzz, for the excited level's tabulated quadrupole moment Q of −132 mb (Stone, IAEA, INDC(NDS)-0833, 2021).", "The hyperfine field rests on the calculated magnetic order, leaves out its orbital and dipolar parts, and isn't given as a value. At Sb in Pd₂MnSb it was 15% too large (Phys. Rev. C 13, OSTI 7362589).", "The isomer shift is against CaSnO₃ or SnO₂, from the density at the nucleus by a straight line that is fitted to the measured shifts of 27 sites. How well it ranks similar crystals hasn't been tested.", "Spin–orbit coupling is left out, which can move the gradients at and beside Sn. In our tests it moved some heavy elements' by next to nothing, and Bi's in Bi₂Se₃ by over half.", "The gradients are those of the magnetic state, whose order, uneven filling of the orbitals or slight distortion can give a site a gradient or an asymmetry that the structure's symmetry forbids.", "Where the asymmetry is near 1, the signs and Vzz's axis say little.", "The remaining notes are on the crystal's structure and ground state.", "In our tests on oxides, the gap in r²SCAN with a U missed measured ones by 0.5 eV on average, and was about as often too wide as too narrow.", "r²SCAN+U can choose the wrong magnetic order, or give one to a crystal that really has none."], "structure": {"cell": {"a": 5.551, "b": 5.66, "c": 9.651, "beta": 124.93}, "sites": [["Ca", "2a", 0, 0.2006, 0], ["La", "2a", 0.477, 0.2898, 0.4995], ["Fe", "2a", 0.2374, 0.2495, 0.7507], ["Sn", "2a", 0.7356, 0.2498, 0.2487], ["O", "2a", 0.0765, 0.0383, 0.296], ["O", "2a", 0.3889, 0.4566, 0.2002], ["O", "2a", 0.48, 0.0425, 0.7035], ["O", "2a", 0.5799, 0.2753, 0.9974], ["O", "2a", 0.9038, 0.2201, 0.5017], ["O", "2a", 0.9914, 0.4534, 0.7988]], "relaxed_in": "r²SCAN+U (U = 2.5 eV on Fe)", "starting_structure": "a calculated one from the Materials Project"}, "values": {"sites": {"Sn": {"isomer_shift_mm_per_s": 0.18, "quadrupole_splitting_mm_per_s": -0.12, "Vzz_1e21_V_per_m2": 1.3, "asymmetry": 0.91, "Vzz_axis": "at 51° to its shortest bond (to O)", "contact_hyperfine_field_T": null}}}, "ground_state": {"method": "r²SCAN+U", "program": "dft", "energy_above_hull_meV_per_atom": 30, "magnetic_order": "antiferromagnetic"}, "notes_on_the_results": {"notes": ["At Sn the calculation gives a contact hyperfine field of size 0.3 T.", "By Löwdin's projections, Sn's valence shell holds 0.79 s and 1.54 p electrons, of which the p orbital along the axis of Vzz holds 0.51 electrons, and the two across it 0.52 each on average. These counts move charge from anions to cations, so they compare only between sites with like neighbours, and to about 0.03 electron. In our tests an imbalance of under 0.2 electron followed the gradient poorly. In a few test crystals an s electron was worth about +3.6 mm/s of shift, and a p electron −0.4."]}, "run_times": {"this_property": ["r²SCAN single point, 2 runs (40 atoms, spin-polarised): 26 s (16 k-points) and 46 s (75 k-points) on 16 vCPUs (AMD EPYC).", "r²SCAN single point with electric field gradients (40 atoms, 75 k-points, spin-polarised): 51 s on 16 vCPUs (AMD EPYC).", "r²SCAN single point (40 atoms, 75 k-points, spin-polarised): 56 s on 16 vCPUs (AMD EPYC).", "Together these used 48 vCPU-minutes."]}}